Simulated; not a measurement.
{"material": "amorphous SiO₂/largely crystalline HfO₂ with an oxide layer of 75% Ta and 25% Mg", "family": "dipole layers between amorphous silica and largely crystalline hafnia", "design": {"dopant": "Mg", "codopant": "Ta", "share": 75}, "added_cations_1e14_per_cm2": {"Mg": 1.81, "Ta": 5.44}, "method": "Learned potentials made this structure. NEP89 quenched the two films, and PET-MAD relaxed them, and then, with every mass set to 25 u, melted the middle of the stack at 5000 K, held it at 3200 K for 4.5 ps, cooled it to 1400 K in 9 ps and then to 100 K, and relaxed it. r²SCAN at 500 eV (PAW, Γ point, dipole correction) then relaxed it for up to 12 steps, towards 0.12 eV/Å. Atoms tagged 0 stayed where the potentials put them, and those tagged 2 moved as one body. The undoped stacks' and crystalline oxides' values were calculated beforehand in the DFT code, with the same PAW files. A threshold shift is the vacuum step of a blank, which is the same stack with a layer of HfO₂, less this stack's.", "check_against_measurements": "This method missed its check: for six elements, differences between mean shifts were 0.32 V off, where 0.25 was allowed and predicting no change gives 0.44. That supports a large change's direction, and not its size. The other quantities are unchecked.", "limits": "There is no silicon channel, gate metal or fixed charge, and the layer was put at the interface by hand. The potentials have no explicit long-range electrostatics. PET-MAD's energies favour large dipoles more than r²SCAN's do, so it probably exaggerates differences between layers. The slab's free faces can set its gap. The melt's height is fixed by an assumed volume for each oxide, which the added thickness mostly repeats.", "note": "This is one small glass. Its step scatters from glass to glass by 0.6 to 1.2 V, depending on the layer, so only the mean of many is a prediction. A state's shares are as the DFT code divides it among the atoms, and another division would give other shares.", "zero_of_the_shifts": "The blank only adds HfO₂ to HfO₂, which should shift nothing, yet its vacuum step lies 0.26 ± 0.05 V from that of the stack with no layer, for an unknown cause. So the zero of these shifts is unsure by about that much, and those from the blank were mostly more negative than the measured ones. This layer's mean shift is negative from the blank and positive from the stack with no layer, so the calculation doesn't show which way it moves a threshold.", "threshold_shift_of_all_cells_V": {"mean": -0.148, "standard_error": 0.067, "cells": 127, "mean_from_the_stack_with_no_layer": 0.116}, "r2SCAN": {"vacuum_step_hafnia_less_silica_eV": -2.112, "slab_gap_eV": 3.192, "highest_filled_state_shares": {"Si": 0.05, "O": 0.95, "Hf": 0.0, "Ta": 0.0, "Mg": 0.0}, "lowest_empty_state_shares": {"Si": 0.0, "O": 0.38, "Hf": 0.13, "Ta": 0.48, "Mg": 0.01}, "threshold_shift_V": 0.604, "largest_force_left_eV_per_angstrom": 0.104, "dopants": {"Mg": {"effective_coordination_number": 4.2, "oxygen_bond_angstrom": 2.007, "share_of_its_oxygens_on_Si": 0.38, "share_of_its_oxygens_on_Hf": 0.62}, "Ta": {"effective_coordination_number": 4.96, "oxygen_bond_angstrom": 1.931, "share_of_its_oxygens_on_Si": 0.11, "share_of_its_oxygens_on_Hf": 0.74}}, "Si_O_Si_bridges": 45, "oxygens_on_one_Si": 7, "O_O_bonds": 0}, "structure_from_the_learned_potentials": {"cell_angstrom": [10.5, 10.5, 29.0], "elements": "Si O O O O O O Si O Si O O Si O Si Si O O O O O O O Si O Si Si Si O Si O O Si O Si O O O Si Si O O O O O O Si Si O O O O O O Si Si O O O O O Si Si O O O O Si O Si O Si O Hf Hf O Hf Hf Hf O O Hf Hf O O Hf Hf O Hf O O O O O O O Hf O Hf Hf O O O Hf O O O O O O Hf O O Hf O O O Hf O O O Hf O O O Hf O Hf O O O O O O O Hf Hf O Hf Hf O O O O O O O Ta O Ta O Ta O O O O Mg O Ta Ta O O O O O Mg O Ta O", "tags": "0001010101010001011001101010100111000001011010011110001100101100101111101222212122212212112121222111122122112211111112222221122111212121122121111111111111111111111111111", "positions_angstrom": [[4.192, 7.309, 6.165], [10.113, 2.678, 6.841], [5.676, 0.878, 5.043], [4.522, 4.11, 12.782], [7.445, 2.252, 6.548], [2.228, 8.266, 9.76], [2.158, 2.069, 6.319], [4.704, 8.812, 11.737], [2.629, 6.923, 5.937], [0.792, 4.456, 11.294], [1.363, 6.406, 8.265], [3.308, 9.598, 11.641], [7.486, 5.762, 8.499], [6.693, 7.176, 8.386], [5.198, 10.013, 5.862], [8.237, 0.35, 9.662], [8.448, 8.192, 6.298], [7.472, 5.431, 10.07], [8.942, 7.105, 11.661], [10.499, 6.681, 5.898], [5.989, 3.708, 5.175], [3.508, 2.507, 10.67], [0.698, 8.808, 11.658], [3.377, 1.341, 7.115], [9.189, 9.273, 13.137], [1.363, 6.176, 6.638], [9.215, 0.278, 12.497], [5.959, 2.256, 5.925], [2.724, 2.225, 13.242], [1.162, 3.162, 7.001], [6.44, 9.789, 6.883], [9.746, 4.737, 10.923], [2.376, 6.645, 9.545], [9.27, 0.151, 10.885], [8.837, 1.728, 7.145], [5.156, 6.067, 5.805], [8.263, 9.516, 8.701], [6.666, 4.734, 7.545], [5.213, 7.354, 9.003], [0.788, 5.688, 14.135], [4.788, 8.552, 5.259], [5.355, 1.83, 12.408], [4.018, 6.276, 9.632], [4.737, 2.256, 7.025], [7.778, 0.985, 12.816], [1.644, 3.34, 8.556], [6.424, 5.077, 5.951], [6.422, 0.712, 11.954], [2.62, 0.084, 14.797], [6.792, 0.672, 10.372], [0.859, 4.587, 12.934], [8.926, 6.031, 7.816], [8.643, 1.626, 8.753], [3.774, 10.405, 6.531], [3.938, 2.651, 12.205], [8.455, 5.567, 11.366], [4.245, 7.67, 7.762], [7.83, 5.786, 5.45], [5.317, 8.33, 10.307], [1.404, 4.589, 6.314], [5.396, 9.978, 15.163], [10.03, 8.042, 12.462], [8.938, 6.659, 6.305], [8.978, 0.225, 6.533], [10.415, 1.162, 13.131], [2.813, 1.052, 8.612], [1.768, 5.702, 10.771], [2.099, 2.066, 9.793], [1.113, 2.955, 10.894], [1.9, 9.506, 10.787], [4.522, 7.702, 12.961], [8.029, 9.513, 7.091], [7.302, 5.822, 17.968], [9.567, 1.544, 23.53], [4.319, 9.378, 22.43], [0.82, 7.938, 23.954], [6.068, 1.542, 23.531], [0.604, 2.571, 17.827], [9.567, 6.794, 23.529], [4.309, 9.617, 20.269], [2.569, 8.261, 22.137], [7.817, 9.38, 22.433], [2.568, 6.79, 23.527], [4.298, 1.657, 19.562], [0.814, 5.498, 23.896], [0.818, 4.127, 22.428], [9.688, 5.258, 19.784], [7.813, 5.5, 23.903], [2.551, 0.386, 19.725], [7.867, 10.424, 15.896], [7.819, 2.692, 23.957], [0.89, 9.518, 20.303], [6.068, 3.013, 22.141], [1.029, 2.483, 15.788], [7.819, 7.942, 23.957], [4.317, 7.939, 23.955], [7.816, 4.13, 22.431], [2.422, 4.029, 18.084], [4.414, 8.046, 18.646], [5.894, 0.333, 19.574], [2.861, 7.304, 19.643], [2.568, 3.01, 22.136], [4.316, 2.689, 23.955], [3.403, 10.294, 16.577], [7.813, 0.251, 23.905], [9.556, 0.291, 21.946], [5.122, 9.847, 17.879], [3.61, 8.237, 15.972], [0.82, 2.689, 23.954], [2.563, 0.286, 21.945], [2.469, 5.339, 19.844], [6.209, 7.517, 16.309], [4.276, 4.556, 20.293], [4.107, 2.9, 17.82], [1.51, 6.703, 17.504], [9.241, 7.872, 16.069], [6.663, 2.495, 14.976], [0.818, 9.377, 22.429], [9.566, 8.265, 22.142], [6.063, 0.29, 21.945], [0.814, 0.248, 23.898], [4.318, 4.128, 22.428], [2.564, 5.536, 21.944], [6.59, 1.454, 17.912], [4.303, 6.26, 17.665], [6.068, 6.791, 23.53], [6.062, 5.539, 21.943], [6.151, 5.357, 19.77], [5.853, 7.296, 19.68], [0.833, 4.172, 20.298], [4.318, 0.248, 23.901], [0.71, 6.636, 20.286], [6.069, 8.264, 22.142], [2.448, 1.312, 17.785], [9.555, 5.54, 21.944], [6.342, 4.25, 13.933], [9.752, 0.201, 19.68], [9.567, 3.015, 22.142], [2.568, 1.541, 23.528], [9.047, 5.92, 16.714], [4.317, 5.497, 23.9], [2.461, 9.34, 18.228], [7.875, 4.476, 20.329], [0.82, 1.558, 19.72], [0.266, 10.378, 15.419], [9.62, 6.804, 18.51], [10.345, 5.255, 15.359], [0.961, 7.83, 18.829], [4.452, 4.174, 16.135], [5.113, 8.108, 14.949], [1.506, 0.534, 10.473], [6.354, 1.059, 16.093], [7.798, 10.201, 20.032], [7.61, 4.913, 12.606], [7.427, 4.992, 15.574], [5.304, 5.982, 14.59], [2.749, 5.516, 16.515], [10.11, 9.232, 18.254], [9.482, 9.682, 16.454], [1.383, 1.384, 14.327], [9.879, 4.212, 17.966], [9.662, 1.122, 17.808], [5.717, 4.052, 18.218], [0.246, 7.105, 13.551], [2.329, 5.847, 14.623], [3.718, 5.828, 13.267], [4.454, 1.538, 16.335], [5.838, 5.465, 16.696], [5.853, 9.757, 12.374]]}, "structure_after_r2SCAN": {"cell_angstrom": [10.5, 10.5, 29.0], "elements": "Si O O O O O O Si O Si O O Si O Si Si O O O O O O O Si O Si Si Si O Si O O Si O Si O O O Si Si O O O O O O Si Si O O O O O O Si Si O O O O O Si Si O O O O Si O Si O Si O Hf Hf O Hf Hf Hf O O Hf Hf O O Hf Hf O Hf O O O O O O O Hf O Hf Hf O O O Hf O O O O O O Hf O O Hf O O O Hf O O O Hf O O O Hf O Hf O O O O O O O Hf Hf O Hf Hf O O O O O O O Ta O Ta O Ta O O O O Mg O Ta Ta O O O O O Mg O Ta O", "tags": "0001010101010001011001101010100111000001011010011110001100101100101111101222212122212212112121222111122122112211111112222221122111212121122121111111111111111111111111111", "positions_angstrom": [[4.192, 7.309, 6.165], [10.113, 2.678, 6.841], [5.676, 0.878, 5.043], [4.696, 4.144, 12.606], [7.445, 2.252, 6.548], [2.289, 8.265, 9.736], [2.158, 2.069, 6.319], [4.728, 8.86, 11.654], [2.629, 6.923, 5.937], [0.829, 4.443, 11.198], [1.363, 6.406, 8.265], [3.336, 9.647, 11.599], [7.486, 5.762, 8.499], [6.693, 7.176, 8.386], [5.198, 10.013, 5.862], [8.255, 0.343, 9.649], [8.448, 8.192, 6.298], [7.477, 5.439, 10.068], [9.026, 7.041, 11.66], [10.499, 6.681, 5.898], [5.989, 3.708, 5.175], [3.592, 2.514, 10.578], [0.737, 8.799, 11.596], [3.377, 1.341, 7.115], [9.255, 9.228, 13.108], [1.363, 6.176, 6.638], [9.284, 0.234, 12.454], [5.959, 2.256, 5.925], [2.833, 2.341, 13.12], [1.162, 3.162, 7.001], [6.44, 9.789, 6.883], [9.82, 4.737, 10.704], [2.407, 6.645, 9.523], [9.304, 0.104, 10.846], [8.837, 1.728, 7.145], [5.156, 6.067, 5.805], [8.263, 9.516, 8.701], [6.666, 4.734, 7.545], [5.213, 7.354, 9.003], [0.953, 5.665, 13.996], [4.788, 8.552, 5.259], [5.441, 1.841, 12.388], [4.056, 6.278, 9.649], [4.737, 2.256, 7.025], [7.848, 0.931, 12.8], [1.644, 3.34, 8.556], [6.424, 5.077, 5.951], [6.49, 0.703, 11.943], [2.883, 0.177, 14.574], [6.82, 0.677, 10.362], [0.791, 4.563, 12.827], [8.926, 6.031, 7.816], [8.643, 1.626, 8.753], [3.774, 10.405, 6.531], [4.06, 2.7, 12.092], [8.551, 5.514, 11.287], [4.245, 7.67, 7.762], [7.83, 5.786, 5.45], [5.333, 8.408, 10.228], [1.404, 4.589, 6.314], [5.644, 10.002, 15.022], [10.113, 8.004, 12.427], [8.938, 6.659, 6.305], [8.978, 0.225, 6.533], [10.496, 1.124, 13.04], [2.813, 1.052, 8.612], [1.832, 5.69, 10.746], [2.133, 2.071, 9.774], [1.18, 2.934, 10.882], [1.932, 9.515, 10.741], [4.6, 7.699, 12.808], [8.029, 9.513, 7.091], [7.545, 5.842, 17.777], [9.875, 1.528, 23.285], [4.627, 9.362, 22.184], [1.128, 7.923, 23.709], [6.376, 1.527, 23.286], [0.861, 2.547, 17.644], [9.875, 6.778, 23.284], [4.596, 9.593, 20.024], [2.877, 8.245, 21.892], [8.125, 9.365, 22.188], [2.876, 6.775, 23.281], [4.58, 1.644, 19.343], [1.122, 5.482, 23.651], [1.126, 4.111, 22.183], [9.995, 5.233, 19.56], [8.121, 5.484, 23.658], [2.85, 0.367, 19.484], [8.14, 10.384, 15.741], [8.127, 2.677, 23.712], [1.188, 9.485, 20.06], [6.376, 2.997, 21.896], [1.208, 2.458, 15.618], [8.127, 7.926, 23.712], [4.625, 7.923, 23.71], [8.124, 4.114, 22.186], [2.701, 4.041, 17.822], [4.712, 8.047, 18.369], [6.188, 0.321, 19.363], [3.153, 7.304, 19.382], [2.876, 2.995, 21.891], [4.624, 2.674, 23.71], [3.672, 10.318, 16.314], [8.121, 0.235, 23.66], [9.864, 0.276, 21.701], [5.429, 9.871, 17.655], [3.824, 8.266, 15.695], [1.128, 2.673, 23.709], [2.871, 0.271, 21.699], [2.785, 5.339, 19.594], [6.346, 7.535, 16.178], [4.57, 4.525, 20.053], [4.381, 2.897, 17.613], [1.782, 6.735, 17.214], [9.437, 7.806, 15.854], [6.954, 2.481, 14.877], [1.126, 9.361, 22.184], [9.874, 8.249, 21.896], [6.371, 0.274, 21.7], [1.122, 0.232, 23.653], [4.626, 4.112, 22.183], [2.872, 5.52, 21.699], [6.9, 1.48, 17.78], [4.485, 6.237, 17.423], [6.376, 6.775, 23.285], [6.37, 5.524, 21.698], [6.446, 5.334, 19.544], [6.091, 7.267, 19.446], [1.156, 4.148, 20.053], [4.626, 0.232, 23.656], [1.036, 6.596, 20.038], [6.377, 8.248, 21.897], [2.729, 1.327, 17.571], [9.863, 5.524, 21.699], [6.478, 4.184, 13.828], [10.044, 0.156, 19.434], [9.875, 2.999, 21.896], [2.876, 1.526, 23.283], [9.269, 5.885, 16.534], [4.625, 5.481, 23.654], [2.761, 9.341, 17.983], [8.173, 4.45, 20.096], [1.103, 1.522, 19.509], [0.567, 10.285, 15.218], [9.897, 6.781, 18.309], [10.631, 5.208, 15.288], [1.27, 7.804, 18.58], [4.764, 4.152, 15.857], [5.348, 8.14, 14.721], [1.523, 0.538, 10.452], [6.644, 1.038, 15.973], [8.097, 10.15, 19.823], [7.781, 4.78, 12.52], [7.65, 5.028, 15.381], [5.537, 6.031, 14.388], [2.977, 5.468, 16.25], [10.406, 9.194, 18.005], [9.748, 9.601, 16.221], [1.535, 1.387, 14.145], [10.126, 4.174, 17.787], [9.938, 1.096, 17.605], [5.977, 4.066, 17.982], [0.399, 7.106, 13.495], [2.525, 5.769, 14.369], [3.92, 5.855, 13.054], [4.754, 1.55, 16.16], [6.072, 5.502, 16.497], [5.89, 9.752, 12.348]]}, "run_times": ["melt and quench of 2 cells with the learned potential PET-MAD, 64 runs (169 atoms): 2,224 to 4,476 s each on 4 vCPUs (AMD EPYC, Intel Xeon).", "r²SCAN relaxation, 128 runs (169 atoms): 119 to 1,225 s each on 16 vCPUs (AMD EPYC, Intel Xeon).", "HSE06 single point, 4 runs (169 atoms): 440 to 830 s each on 16 vCPUs (AMD EPYC, Intel Xeon)."]}